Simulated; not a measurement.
{"formula": "CeOS", "space_group": "P4/nmm", "property": "relaxed structure and formation energy", "method": {"name": "r²SCAN", "program": "dft", "known_error": "On oxides and halides in our tests, it missed measured formation enthalpies by 0.07 eV per atom and volumes by 1% on average. Its competing phases and elements may have used any of our builds. Put on one zero, their energies agreed within 0.13 meV per atom in nine of ten, but about one magnetic run in fifty ended in another state."}, "notes": ["A learned potential took the relaxation's first steps, and DFT finished it. No distortion of lower symmetry was looked for, except any that an order of spins or orbitals brings, so the crystal may be unstable against one.", "The hull is built from a list of measured and predicted phases of these elements, in the same method. Most of those were relaxed by a learned potential and then loosely by DFT, which in a few left the potential's cell as it was.", "The formation energy is relative to fcc Ce, O₂ molecules and orthorhombic S₈."], "caution": "Some of these results are doubtful; see the notes after them.", "values": {"formation_energy_eV_per_atom": -2.938, "energy_above_hull_meV_per_atom": 0, "cohesive_energy_eV_per_atom": 6.19, "band_gap_eV": 0.36, "gap_is_direct": true, "least_direct_gap_eV": 0.36, "density_g_per_cm3": 6.23, "volume_Å3_per_atom": 16.71, "magnetic_order": "none", "dimensions_of_bonding": 3, "is_polar": false, "nearest_neighbours_Å": {"Ce–O": 2.33, "Ce–S": 2.94}, "neighbours": {"Ce": "4 O at 2.33 Å and 5 S (1 at 2.94 and 4 at 2.97 Å) [1 more S at 3.73 Å]", "O": "4 Ce at 2.33 Å", "S": "5 Ce (1 at 2.94 and 4 at 2.97 Å)"}, "shortest_distances_of_other_pairs_Å": {"Ce–Ce": 3.77}, "lowest_mixture_of_other_formulas": [{"formula": "Ce4O4S3", "space_group": "Pbam", "share_of_atoms": 0.917, "formation_energy_eV_per_atom": -3.19, "structure_is_from": "the Materials Project"}, {"formula": "S", "share_of_atoms": 0.083}], "energy_above_that_mixture_meV_per_atom": -14}, "structure": {"origin_choice": 2, "cell": {"a": 3.878, "c": 6.666}, "sites": [["Ce", "2c", 0.25, 0.25, 0.1943], ["O", "2a", 0.75, 0.25, 0], ["S", "2c", 0.25, 0.25, 0.6348]], "relaxed_in": "r²SCAN", "before_relaxation": {"source": "a calculated one from the Alexandria database", "space_group": "P4/nmm", "origin_choice": 2, "cell": {"a": 3.885, "c": 6.687}, "sites": [["Ce", "2c", 0.25, 0.25, 0.1946], ["O", "2a", 0.75, 0.25, 0], ["S", "2c", 0.25, 0.25, 0.633]]}}, "notes_on_the_results": {"notes": ["With a gap as narrow as this crystal's, r²SCAN can put the wrong valley lowest, as it does in Ge.", "Through its 4 O and 5 S, Ce shares faces with 4 Ce, edges with 8 Ce, and corners with 4 Ce.", "Learned potentials relaxed some other structures of this formula and put them higher, and DFT didn't calculate them. The nearest is in space group Cmce, and is estimated to lie about 100 meV per atom higher.", "The relaxed crystal is itself among the listed phases, one built by analogy with a form of UOS.", "No moments survive from a start with parallel spins.", "The band gap is direct, at Γ. The conduction bands are as low at Z, to within 0.01 eV.", "In r²SCAN, a gap as narrow as this crystal's is often half the real one, or less."]}, "run_times": {"relaxation_and_ground_state": ["The learned potential PET-MAD, first guess at the structure, which DFT may not use (6 atoms): 13 s on 4 vCPUs (AMD EPYC).", "r²SCAN single point, 5 runs (6 atoms): from 7 s (100 k-points, spin-polarised) to 8 s (512 k-points) on 4 vCPUs (Intel Xeon), summing to 36 s.", "r²SCAN relaxation (6 atoms, 192 k-points, 6 steps): 8 s on 4 vCPUs (Intel Xeon).", "r²SCAN single point with band energies, 3 runs (6 atoms, 216 k-points): from 9 s (bands at 3 k-points) to 10 s (bands at 11 k-points) on 4 vCPUs (Intel Xeon), summing to 29 s.", "Together these used 5.7 vCPU-minutes."]}}